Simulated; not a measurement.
{"formula": "CaHf15O31", "space_group": "P1", "property": "electric field gradients and quadrupole couplings", "method": {"name": "r²SCAN", "program": "dft", "known_error": "In our tests on 74 crystals, 83 quadrupole couplings of various elements lay typically 10% from the measured ones, and within 25% four times in five, though small ones can be far off."}, "notes": ["The gradients are for atoms at rest. Vzz is the tensor's principal value of largest size. A coupling is the size of eQVzz/h, for the isotope's tabulated quadrupole moment Q (Stone, IAEA, INDC(NDS)-0833, 2021). A site's number counts its element's sites in the structure's order.", "Spin–orbit coupling is left out, which can move the gradients at and beside Hf. In our tests it moved some heavy elements' by next to nothing, and Bi's in Bi₂Se₃ by over half.", "The remaining notes are on the crystal's structure and ground state.", "The gap in r²SCAN is typically 20 to 30% too narrow, by our tests."], "caution": "Some of these results are doubtful; see the notes after them.", "values": {"sites": {"Ca": {"Vzz_1e21_V_per_m2": 6.12, "asymmetry": 0.54, "isotope": "43Ca", "quadrupole_coupling_size_MHz": 6.04, "highest_NQR_line_MHz": 1.26}, "Hf1": {"Vzz_1e21_V_per_m2": 18.6, "asymmetry": 0.65, "isotope": "177Hf", "quadrupole_coupling_size_MHz": 1513, "highest_NQR_line_MHz": 310}, "Hf2": {"Vzz_1e21_V_per_m2": 8.57, "asymmetry": 0.13, "isotope": "177Hf", "quadrupole_coupling_size_MHz": 698, "highest_NQR_line_MHz": 149}, "Hf3": {"Vzz_1e21_V_per_m2": 16.3, "asymmetry": 0.77, "isotope": "177Hf", "quadrupole_coupling_size_MHz": 1329, "highest_NQR_line_MHz": 267}, "Hf4": {"Vzz_1e21_V_per_m2": 7.11, "asymmetry": 0.67, "isotope": "177Hf", "quadrupole_coupling_size_MHz": 579, "highest_NQR_line_MHz": 118}, "Hf5": {"Vzz_1e21_V_per_m2": -16.5, "asymmetry": 0.81, "isotope": "177Hf", "quadrupole_coupling_size_MHz": 1342, "highest_NQR_line_MHz": 268}, "Hf6": {"Vzz_1e21_V_per_m2": -17.3, "asymmetry": 0.94, "isotope": "177Hf", "quadrupole_coupling_size_MHz": 1409, "highest_NQR_line_MHz": 273}, "Hf7": {"Vzz_1e21_V_per_m2": 18.6, "asymmetry": 0.64, "isotope": "177Hf", "quadrupole_coupling_size_MHz": 1514, "highest_NQR_line_MHz": 310}, "Hf8": {"Vzz_1e21_V_per_m2": -11.6, "asymmetry": 0.88, "isotope": "177Hf", "quadrupole_coupling_size_MHz": 941, "highest_NQR_line_MHz": 185}, "Hf9": {"Vzz_1e21_V_per_m2": -15.6, "asymmetry": 0.71, "isotope": "177Hf", "quadrupole_coupling_size_MHz": 1273, "highest_NQR_line_MHz": 258}, "Hf10": {"Vzz_1e21_V_per_m2": 44.1, "asymmetry": 0.27, "isotope": "177Hf", "quadrupole_coupling_size_MHz": 3596, "highest_NQR_line_MHz": 765}, "Hf11": {"Vzz_1e21_V_per_m2": 15.5, "asymmetry": 0.5, "isotope": "177Hf", "quadrupole_coupling_size_MHz": 1265, "highest_NQR_line_MHz": 264}, "Hf12": {"Vzz_1e21_V_per_m2": 25.0, "asymmetry": 0.57, "isotope": "177Hf", "quadrupole_coupling_size_MHz": 2039, "highest_NQR_line_MHz": 422}, "Hf13": {"Vzz_1e21_V_per_m2": -14.1, "asymmetry": 0.35, "isotope": "177Hf", "quadrupole_coupling_size_MHz": 1148, "highest_NQR_line_MHz": 243}, "Hf14": {"Vzz_1e21_V_per_m2": -6.13, "asymmetry": 0.74, "isotope": "177Hf", "quadrupole_coupling_size_MHz": 500, "highest_NQR_line_MHz": 101}, "Hf15": {"Vzz_1e21_V_per_m2": -15.9, "asymmetry": 0.39, "isotope": "177Hf", "quadrupole_coupling_size_MHz": 1296, "highest_NQR_line_MHz": 274}, "O1": {"Vzz_1e21_V_per_m2": 2.02, "asymmetry": 0.33, "Vzz_axis": "at 57° to its shortest bond (to Hf)", "isotope": "17O", "quadrupole_coupling_size_MHz": 1.25, "highest_NQR_line_MHz": 0.368}, "O2": {"Vzz_1e21_V_per_m2": -3.43, "asymmetry": 0.36, "Vzz_axis": "at 82° to its shortest bond (to Hf)", "isotope": "17O", "quadrupole_coupling_size_MHz": 2.12, "highest_NQR_line_MHz": 0.621}, "O3": {"Vzz_1e21_V_per_m2": 2.7, "asymmetry": 0.11, "Vzz_axis": "at 83° to its shortest bond (to Hf)", "isotope": "17O", "quadrupole_coupling_size_MHz": 1.67, "highest_NQR_line_MHz": 0.5}, "O4": {"Vzz_1e21_V_per_m2": 1.91, "asymmetry": 0.33, "Vzz_axis": "at 75° to its shortest bond (to Hf)", "isotope": "17O", "quadrupole_coupling_size_MHz": 1.18, "highest_NQR_line_MHz": 0.348}, "O5": {"Vzz_1e21_V_per_m2": -3.64, "asymmetry": 0.21, "Vzz_axis": "at 82° to its shortest bond (to Hf)", "isotope": "17O", "quadrupole_coupling_size_MHz": 2.25, "highest_NQR_line_MHz": 0.671}, "O6": {"Vzz_1e21_V_per_m2": -2.94, "asymmetry": 0.86, "Vzz_axis": "towards a neighbouring Ca", "isotope": "17O", "quadrupole_coupling_size_MHz": 1.82, "highest_NQR_line_MHz": 0.492}, "O7": {"Vzz_1e21_V_per_m2": 2.0, "asymmetry": 0.38, "Vzz_axis": "at 76° to its shortest bond (to Hf)", "isotope": "17O", "quadrupole_coupling_size_MHz": 1.24, "highest_NQR_line_MHz": 0.362}, "O8": {"Vzz_1e21_V_per_m2": -2.44, "asymmetry": 0.53, "Vzz_axis": "at 73° to its shortest bond (to Hf)", "isotope": "17O", "quadrupole_coupling_size_MHz": 1.51, "highest_NQR_line_MHz": 0.431}, "O9": {"Vzz_1e21_V_per_m2": -2.39, "asymmetry": 0.66, "Vzz_axis": "at 79° to its shortest bond (to Hf)", "isotope": "17O", "quadrupole_coupling_size_MHz": 1.48, "highest_NQR_line_MHz": 0.414}, "O10": {"Vzz_1e21_V_per_m2": -2.81, "asymmetry": 0.41, "Vzz_axis": "at 69° to its shortest bond (to Hf)", "isotope": "17O", "quadrupole_coupling_size_MHz": 1.74, "highest_NQR_line_MHz": 0.506}, "O11": {"Vzz_1e21_V_per_m2": 2.08, "asymmetry": 0.34, "Vzz_axis": "at 80° to its shortest bond (to Hf)", "isotope": "17O", "quadrupole_coupling_size_MHz": 1.29, "highest_NQR_line_MHz": 0.377}, "O12": {"Vzz_1e21_V_per_m2": 2.08, "asymmetry": 0.54, "Vzz_axis": "at 51° to its shortest bond (to Hf)", "isotope": "17O", "quadrupole_coupling_size_MHz": 1.29, "highest_NQR_line_MHz": 0.368}, "O13": {"Vzz_1e21_V_per_m2": -3.07, "asymmetry": 0.43, "Vzz_axis": "at 81° to its shortest bond (to Hf)", "isotope": "17O", "quadrupole_coupling_size_MHz": 1.9, "highest_NQR_line_MHz": 0.552}, "O14": {"Vzz_1e21_V_per_m2": 1.75, "asymmetry": 0.5, "Vzz_axis": "at 73° to its shortest bond (to Hf)", "isotope": "17O", "quadrupole_coupling_size_MHz": 1.08, "highest_NQR_line_MHz": 0.311}, "O15": {"Vzz_1e21_V_per_m2": -5.02, "asymmetry": 0.58, "Vzz_axis": "at 89° to its shortest bond (to Hf)", "isotope": "17O", "quadrupole_coupling_size_MHz": 3.11, "highest_NQR_line_MHz": 0.881}, "O16": {"Vzz_1e21_V_per_m2": 2.49, "asymmetry": 0.08, "Vzz_axis": "at 52° to its shortest bond (to Hf)", "isotope": "17O", "quadrupole_coupling_size_MHz": 1.54, "highest_NQR_line_MHz": 0.462}, "O17": {"Vzz_1e21_V_per_m2": -2.22, "asymmetry": 0.97, "Vzz_axis": "at 82° to its shortest bond (to Hf)", "isotope": "17O", "quadrupole_coupling_size_MHz": 1.38, "highest_NQR_line_MHz": 0.366}, "O18": {"Vzz_1e21_V_per_m2": -3.56, "asymmetry": 0.59, "Vzz_axis": "at 71° to its shortest bond (to Hf)", "isotope": "17O", "quadrupole_coupling_size_MHz": 2.21, "highest_NQR_line_MHz": 0.625}, "O19": {"Vzz_1e21_V_per_m2": 1.99, "asymmetry": 0.48, "Vzz_axis": "at 33° to its shortest bond (to Hf)", "isotope": "17O", "quadrupole_coupling_size_MHz": 1.23, "highest_NQR_line_MHz": 0.355}, "O20": {"Vzz_1e21_V_per_m2": 2.81, "asymmetry": 0.4, "Vzz_axis": "at 64° to its shortest bond (to Hf)", "isotope": "17O", "quadrupole_coupling_size_MHz": 1.74, "highest_NQR_line_MHz": 0.506}, "O21": {"Vzz_1e21_V_per_m2": -1.91, "asymmetry": 0.38, "Vzz_axis": "at 88° to its shortest bond (to Hf)", "isotope": "17O", "quadrupole_coupling_size_MHz": 1.18, "highest_NQR_line_MHz": 0.345}, "O22": {"Vzz_1e21_V_per_m2": -3.18, "asymmetry": 0.89, "Vzz_axis": "at 83° to its shortest bond (to Hf)", "isotope": "17O", "quadrupole_coupling_size_MHz": 1.97, "highest_NQR_line_MHz": 0.531}, "O23": {"Vzz_1e21_V_per_m2": 2.03, "asymmetry": 0.76, "Vzz_axis": "at 51° to its shortest bond (to Hf)", "isotope": "17O", "quadrupole_coupling_size_MHz": 1.25, "highest_NQR_line_MHz": 0.345}, "O24": {"Vzz_1e21_V_per_m2": 1.91, "asymmetry": 0.4, "Vzz_axis": "at 75° to its shortest bond (to Hf)", "isotope": "17O", "quadrupole_coupling_size_MHz": 1.18, "highest_NQR_line_MHz": 0.344}, "O25": {"Vzz_1e21_V_per_m2": -2.04, "asymmetry": 0.72, "Vzz_axis": "at 84° to its shortest bond (to Hf)", "isotope": "17O", "quadrupole_coupling_size_MHz": 1.26, "highest_NQR_line_MHz": 0.35}, "O26": {"Vzz_1e21_V_per_m2": 1.55, "asymmetry": 0.55, "Vzz_axis": "at 71° to its shortest bond (to Hf)", "isotope": "17O", "quadrupole_coupling_size_MHz": 0.96, "highest_NQR_line_MHz": 0.273}, "O27": {"Vzz_1e21_V_per_m2": 2.68, "asymmetry": 0.81, "Vzz_axis": "at 47° to its shortest bond (to Hf)", "isotope": "17O", "quadrupole_coupling_size_MHz": 1.66, "highest_NQR_line_MHz": 0.453}, "O28": {"Vzz_1e21_V_per_m2": -2.57, "asymmetry": 0.75, "Vzz_axis": "at 66° to its shortest bond (to Hf)", "isotope": "17O", "quadrupole_coupling_size_MHz": 1.59, "highest_NQR_line_MHz": 0.438}, "O29": {"Vzz_1e21_V_per_m2": -2.69, "asymmetry": 0.75, "Vzz_axis": "at 71° to its shortest bond (to Hf)", "isotope": "17O", "quadrupole_coupling_size_MHz": 1.66, "highest_NQR_line_MHz": 0.459}, "O30": {"Vzz_1e21_V_per_m2": -3.48, "asymmetry": 0.71, "Vzz_axis": "at 67° to its shortest bond (to Hf)", "isotope": "17O", "quadrupole_coupling_size_MHz": 2.15, "highest_NQR_line_MHz": 0.598}, "O31": {"Vzz_1e21_V_per_m2": 2.22, "asymmetry": 0.24, "Vzz_axis": "at 68° to its shortest bond (to Hf)", "isotope": "17O", "quadrupole_coupling_size_MHz": 1.37, "highest_NQR_line_MHz": 0.408}}}, "structure": {"cell": {"a": 7.315, "b": 7.329, "c": 10.08, "alpha": 89.95, "beta": 89.8, "gamma": 88.29}, "sites": [["Ca", "1a", 0.001, 0.0005, 0.0015], ["Hf", "1a", 0.0046, 0.0034, 0.5029], ["Hf", "1a", 0.2135, 0.7297, 0.2317], ["Hf", "1a", 0.2194, 0.7238, 0.7353], ["Hf", "1a", 0.2451, 0.259, 0.2308], ["Hf", "1a", 0.2482, 0.2575, 0.738], ["Hf", "1a", 0.4645, 0.9795, 0.0048], ["Hf", "1a", 0.4688, 0.9739, 0.5008], ["Hf", "1a", 0.4933, 0.507, 0.4924], ["Hf", "1a", 0.4977, 0.5135, 0.0029], ["Hf", "1a", 0.7039, 0.2452, 0.7256], ["Hf", "1a", 0.7159, 0.2257, 0.2333], ["Hf", "1a", 0.7436, 0.7317, 0.7307], ["Hf", "1a", 0.7486, 0.7597, 0.233], ["Hf", "1a", 0.9639, 0.478, 0.0063], ["Hf", "1a", 0.9716, 0.4703, 0.4952], ["O", "1a", 0.0799, 0.2611, 0.8914], ["O", "1a", 0.0995, 0.2424, 0.4059], ["O", "1a", 0.2185, 0.477, 0.6013], ["O", "1a", 0.2281, 0.4875, 0.0935], ["O", "1a", 0.2331, 0.8787, 0.4065], ["O", "1a", 0.2466, 0.0006, 0.1441], ["O", "1a", 0.247, 1.0012, 0.6396], ["O", "1a", 0.2563, 0.8699, 0.8979], ["O", "1a", 0.3368, 0.4997, 0.332], ["O", "1a", 0.3542, 0.4969, 0.8299], ["O", "1a", 0.472, 0.7232, 0.6334], ["O", "1a", 0.4731, 0.7336, 0.137], ["O", "1a", 0.4762, 0.1353, 0.338], ["O", "1a", 0.4895, 0.257, 0.0986], ["O", "1a", 0.4878, 0.1397, 0.8371], ["O", "1a", 0.4926, 0.2529, 0.594], ["O", "1a", 0.5959, 0.7474, 0.4049], ["O", "1a", 0.6164, 0.7632, 0.9047], ["O", "1a", 0.7136, 0.9864, 0.1091], ["O", "1a", 0.7222, 0.9802, 0.6365], ["O", "1a", 0.7285, 0.3944, 0.8949], ["O", "1a", 0.7275, 0.384, 0.3998], ["O", "1a", 0.733, 0.5025, 0.1358], ["O", "1a", 0.7417, 0.4954, 0.6304], ["O", "1a", 0.8361, 0.999, 0.3455], ["O", "1a", 0.9658, 0.2226, 0.6389], ["O", "1a", 0.9754, 0.6582, 0.8412], ["O", "1a", 0.9762, 0.2538, 0.1487], ["O", "1a", 0.9784, 0.6364, 0.3401], ["O", "1a", 0.9869, 0.7377, 0.1091], ["O", "1a", 0.9883, 0.7494, 0.6005]], "relaxed_in": "r²SCAN", "starting_structure": "a calculated one from the Open Quantum Materials Database"}, "ground_state": {"method": "r²SCAN", "program": "dft", "energy_above_hull_meV_per_atom": 62, "magnetic_order": "none"}, "notes_on_the_results": {"notes": ["By Löwdin's projections, O15's p orbital along the axis of Vzz holds 1.74 electrons, and the two across it 1.64 each on average; O18's p orbital along the axis of Vzz holds 1.73 electrons, and the two across it 1.64 each on average; O5's p orbital along the axis of Vzz holds 1.72 electrons, and the two across it 1.64 each on average. These counts move charge from anions to cations, so they compare only between sites with like neighbours, and to about 0.03 electron. In our tests an imbalance of under 0.2 electron followed the gradient poorly.", "Where the asymmetry is near 1, Vzz's sign and axis say little."]}, "run_times": {"this_property": ["r²SCAN single point with electric field gradients (47 atoms, 72 k-points): 2.8 min on 16 vCPUs (Intel Xeon).", "r²SCAN single point (47 atoms, 72 k-points): 3.2 min on 16 vCPUs (Intel Xeon).", "Together these used 96 vCPU-minutes."]}}